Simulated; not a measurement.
{"formula": "Dy2SnS5", "space_group": "Pbam", "property": "dielectric response", "method": {"name": "r²SCAN perturbation theory, at 0 K", "program": "our DFT code", "known_error": "In our tests against measurements, in r²SCAN, electronic permittivities of main-group and closed-shell compounds were typically 4% too high (65 crystals), and static ones from 20 to 40 were 16% off (20, mostly measured at room temperature), but no tested crystal had 4f in the core without being an oxide."}, "notes": ["In our tests on crystals that have gaps under 1.5 eV and no Pb or Bi, the electronic permittivity was up to 40% off.", "The indices and the reflectance, at normal incidence, hold well below the gap and above the vibrations, and the polarisability is by Clausius and Mossotti's relation. A single permittivity is a mean over directions, and the single index and the reflectance follow from the mean electronic permittivity. The principal indices are listed lowest first, and the birefringence is their spread.", "Tensors have x along a and y in the plane of a and b, and a Born tensor is that of the atom at its site's listed position, with a row for each direction of the field. An element's sites are numbered in the structure's order.", "The listed frequencies are harmonic, at Γ and transverse, with each degenerate set given once. Stability away from Γ wasn't calculated.", "The values leave out spin–orbit coupling.", "The remaining notes are on the crystal's structure and ground state.", "Dy is calculated as trivalent, with its 4f electrons held in the core, so their moment and levels are left out. Its PAW file is pslibrary's, regenerated with an added f projector that was set by agreement with VASP.", "The ground state's values with spin–orbit coupling are our DFT code's without it, plus the changes that VASP finds in r²SCAN, since our DFT code can't add it with our PAW files that hold 4f electrons in the core."], "caution": "Some of these results are doubtful; see the notes after them.", "values": {"static_permittivity": 20.3, "electronic_permittivity": 8.92, "ionic_permittivity": 11.4, "refractive_index": 2.99, "principal_refractive_indices": [2.941, 2.945, 3.072], "birefringence": 0.131, "reflectance_below_the_gap": 0.248, "electronic_polarisability_Å3_per_formula_unit": 28.8, "static_permittivity_tensor": [[21.5, 0, 0], [0, 20.4, 0], [0, 0, 19.1]], "electronic_permittivity_tensor": [[8.67, 0, 0], [0, 9.44, 0], [0, 0, 8.65]], "born_charges_e": [{"site": "Dy", "mean": 3.98, "tensor": [[3.87, 0.03, 0], [-0.29, 4.2, 0], [0, 0, 3.87]]}, {"site": "Sn", "mean": 4.63, "tensor": [[3.84, -0.79, 0], [-0.29, 4.99, 0], [0, 0, 5.04]]}, {"site": "S1", "mean": -2.85, "tensor": [[-1.68, 0, 0], [0.23, -3.7, 0], [0, 0, -3.16]]}, {"site": "S2", "mean": -2.27, "tensor": [[-2.26, -0.29, 0], [-0.26, -2.21, 0], [0, 0, -2.33]]}, {"site": "S3", "mean": -2.6, "tensor": [[-2.69, 0.31, 0], [-0.11, -2.63, 0], [0, 0, -2.48]]}], "infrared_active_frequencies_cm-1": [68, 69, 81, 102, 109, 132, 136, 153, 162, 172, 205, 230, 233, 234, 248, 252, 283, 287, 297, 302, 326, 349], "permittivity_that_each_adds": [0.2, 0.21, 0.02, 0.74, 0.04, 0.17, 1.17, 1.2, 0.01, 2.3, 2.75, 0.21, 0.38, 0.17, 1.04, 0.38, 0.11, 0.13, 0.03, 0.0, 0.14, 0.02], "other_optical_frequencies_cm-1": [60, 66, 78, 80, 90, 105, 126, 132, 173, 177, 179, 191, 200, 238, 243, 256, 256, 257, 280, 287, 291, 330, 338], "highest_polar_longitudinal_frequency_cm-1": 351}, "structure": {"cell": {"a": 7.737, "b": 11.321, "c": 3.794}, "sites": [["Dy", "4g", 0.0257, 0.3267, 0], ["Sn", "2b", 0, 0, 0.5], ["S", "2d", 0, 0.5, 0.5], ["S", "4g", 0.1681, 0.0978, 0], ["S", "4h", 0.1778, 0.806, 0.5]], "relaxed_in": "r²SCAN", "starting_structure": "a calculated one from the Materials Project"}, "ground_state": {"method": "r²SCAN", "program": "our DFT code", "energy_above_hull_meV_per_atom": 17, "magnetic_order_without_4f_moments": "none"}, "notes_on_the_results": {"notes": ["The k-mesh may be coarse for the vibrations. It wasn't refined further, since a small error in their forces would change the static permittivity by under 4%.", "The least direct gap is only 0.56 eV in r²SCAN, whose gaps are usually too narrow, so the electronic permittivity and the figures that grow with it may be too large. In our tests r²SCAN's ε∞ was 7% above measurement in GaAs, but 29% in Cu₂O, whose band edge has d states.", "Of the 11.4 that the ions add to the mean permittivity, 2.75 comes from the vibration at 205 cm⁻¹ (kinetic energy 80% S and 11% Sn), 2.30 from that at 172 cm⁻¹ (86% S) and 1.20 from that at 153 cm⁻¹ (71% S, 17% Sn and 11% Dy). The lowest vibration that adds 0.1 or more is at 68 cm⁻¹ (75% Dy, 13% Sn and 12% S), and adds 0.20. The polar vibrations' mean frequency, weighted by what each adds and taken over inverse squares, is 156 cm⁻¹.", "The lowest optical vibration's kinetic energy is 92% Dy, and the highest one's 84% S and 13% Sn.", "The structure's symmetry forbids piezoelectricity.", "The remaining notes are on the crystal's structure and ground state.", "At its size, the gap in r²SCAN is typically 20 to 40% too narrow, by our tests, and can be under half the real one."]}, "run_times": {"this_property": ["Our DFT code, r²SCAN DFPT Γ-point phonons, permittivity and Born charges with their ground state (16 atoms, 120 k-points, 672-point k-mesh for the field's response in a reduced basis): 15 min on 16 vCPUs (AMD EPYC)."]}}